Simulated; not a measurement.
{"property": "adsorption energy", "adsorbate": "Si2Cl6", "adsorbate_name": "hexachlorodisilane", "adsorbate_formula": "Cl6Si2", "surface": "a free monolayer of MoS₂", "series": ["Adsorption of Si2Cl6 on layered materials, changing the material"], "definition": "The energy of the slab with one adsorbate, less those of the relaxed clean slab and the free adsorbate, so that a negative one means binding. It has no zero-point, thermal or spin–orbit term.", "method": "Plane-wave PAW DFT, with a dipole correction and Gaussian smearing of 0.01 eV, extrapolated to none. r²SCAN+rVV10 relaxed the slabs at a cutoff of 570 eV with a shifted 2×2 mesh. rev-vdW-DF2, RPBE-D3, HSE06-D3 and ωB97M-V are self-consistent single points on those structures, at 510 eV (570 for ωB97M-V). D3 is the dftd3 library's, with zero damping for RPBE and Becke–Johnson damping for HSE06. The free adsorbate is in a box, at Γ. The DFT code's cutoffs are the middle of a smooth edge, and its single points have its search for lower electronic states. The slab's runs have no spin, and that with the adsorbate was tested for a magnetic state.", "slab": "The sheet has the bulk crystal's lattice, and one atom is held so that it can't drift. Its cell has 32 S and 16 Mo, and one adsorbate on one side, which is 0.72 per nm².", "search": "The learned potential PET-MAD with D3 and another learned potential proposed poses from 240 starts and 48 further moves. DFT took a few steps in 10 trials, and went on to relax 4. The search was for the whole molecule, and didn't look for its reactions, whose products may lie much lower. Starts were put in contact, so a barrier may lie between the gas and a structure here.", "known_errors": "Against 9 measured energies of hydrocarbons, N₂ and CO on graphite or graphene, r²SCAN+rVV10 passed our check. It missed them by 0.01 eV on average (3% of their mean), and changes between like cases by 0.02 eV (7%). The other methods' errors in the energies were 6% in rev-vdW-DF2 and 6% in RPBE-D3. None of those adsorbates had Cl or Si, so this case counts as unchecked. In 76 adsorptions of molecules on silicon and, less often, its oxide and nitride, mostly weak ones, the mean differences from our values corrected to CCSD(T) were 8% (0.05 eV) for r²SCAN+rVV10, 10% for rev-vdW-DF2, 12% for ωB97M-V, 15% for RPBE-D3 and 17% for HSE06-D3. In 70 random cases, two searches that were at least as thorough as this one differed by over 0.05 eV in five (by up to 1.2 eV, or about 50%), and in a sixth only one of them found a minimum with the molecule whole. So a lower structure is missed in a few per cent or more. In 25 cases, 1.3 to 2 times the area moved the energy by 0.02 eV on average (1%), and 0.19 at most. In 27 cases on nine crystalline faces, a slab half as thick again moved it by 0.01 eV on average (1%) and 0.08 at most, but on rutile TiO₂(110) the thickness moved it by up to 0.3 eV (12%).", "adsorption_energy_eV": {"r²SCAN+rVV10": -0.47, "rev-vdW-DF2": -0.46, "RPBE-D3": -0.53, "HSE06-D3": -0.81, "ωB97M-V": -0.62}, "agreement": "The 5 functionals agree on the sign. They span 0.35 eV, or 74% of r²SCAN+rVV10's value.", "in_r²SCAN+rVV10": {"geometry": {"about": "A bond here is a distance within 0.4 Å of the sum of two covalent radii, or 0.3 Å with H.", "binding": "No atom of it is within bonding distance of the surface, and it has no ordinary hydrogen bond.", "pair_that_comes_nearest_to_a_bond_ang": {"adsorbate Cl to surface S": 3.67}, "height_of_its_lowest_Cl_over_the_outermost_S_ang": 3.24, "its_most_changed_bonds_free_and_adsorbed_ang": {"Si–Si": [[2.327, 2.358]], "Si–Cl": [[2.033, 2.035], [2.034, 2.035], [2.034, 2.035], [2.034, 2.035]]}, "largest_move_in_the_slab_but_for_H_ang": {"S": 0.01}, "shortest_distance_to_its_periodic_images_ang": 7.84}, "parts_of_the_energy_eV": {"straining_the_slab": 0.0, "straining_the_adsorbate": 0.07, "joining_the_two_in_those_shapes": -0.54}, "rVV10's_term_within_the_whole_eV": -0.44, "bader_charges_e": {"net_on_the_adsorbate's_atoms": -0.01}, "dipole_of_the_free_adsorbate_debye": 0.0, "shift_of_the_vacuum_level_on_adsorption_eV": -0.06, "structure": {"about": "In Å, from the slab's nearest atom, with z along the outward normal.", "cell_ang": [[12.693, 0.0, 0.0], [-6.346, 10.992, 0.0], [0.0, 0.0, 24.0]], "adsorbate": ["Si -3.16 -3.91 4.20", "Cl -4.81 -0.85 3.25", "Si -3.15 -1.56 4.19", "Cl -3.15 -0.88 6.11", "Cl -1.49 -0.87 3.24", "Cl -1.51 -4.62 3.25", "Cl -3.17 -4.59 6.11", "Cl -4.83 -4.61 3.25"], "nearest_atoms_of_the_slab": ["S 0.00 0.00 0.00", "S 0.00 -5.50 0.00", "S -6.35 0.00 0.00", "S -6.35 -5.50 0.00", "S -3.17 0.00 0.00", "S -4.76 -2.75 0.00", "S -1.59 -2.75 0.00", "S -3.17 -5.50 0.00", "Mo -1.59 -4.58 -1.55", "Mo -4.76 -4.58 -1.55"]}}, "orbital_levels_from_the_vacuum_eV": {"about": "A thin slab's edges differ from a thick crystal's, and may be those of either face. An empty level within 1.2 eV of the vacuum is left out.", "r²SCAN+rVV10": {"clean_slab_over_the_whole_zone": {"highest_filled": -6.16, "lowest_empty": -4.4}, "free_adsorbate": {"highest_filled": -7.79, "lowest_empty": -1.72}, "clean_slab_on_the_mesh": {"highest_filled": -6.19, "lowest_empty": -4.34}, "with_the_adsorbate_on_the_mesh": {"highest_filled": -6.11, "lowest_empty": -4.27, "shares_of_those_on_the_adsorbate": [0.01, 0.0]}}, "HSE06": {"clean_slab_over_the_whole_zone": {"highest_filled": -6.38, "lowest_empty": -4.23}, "free_adsorbate": {"highest_filled": -8.34, "lowest_empty": -1.53}, "clean_slab_on_the_mesh": {"highest_filled": -6.44, "lowest_empty": -4.16}, "with_the_adsorbate_on_the_mesh": {"highest_filled": -6.4, "lowest_empty": -4.12, "shares_of_those_on_the_adsorbate": [0.01, 0.0]}}}, "runs_below": "They are those on the slab with its adsorbate, and any that ran out of memory. The references' had like inputs, and are left out with their warnings. The first steps were stopped after six on purpose, which the DFT code can call a failure.", "run_times": ["relaxations with a learned potential, and not DFT (56 atoms): 12 s on one shared H100.", "search for poses with the learned potential PET-MAD-S 1.6.0 and D3 (56 atoms): 506 s on 16 vCPUs (AMD EPYC).", "r²SCAN+rVV10 first steps from several poses in the DFT code, 3 runs (56 atoms): 348 to 607 s each on 8 vCPUs (AMD EPYC, Intel Xeon).", "r²SCAN+rVV10 relaxation, 4 runs (56 atoms): 46 to 65 s each on 8 vCPUs (AMD EPYC).", "r²SCAN+rVV10 single point, 2 runs (56 atoms): 559 to 643 s each on 8 vCPUs (AMD EPYC).", "rev-vdW-DF2 and RPBE single points (56 atoms): 66 s on 8 vCPUs (AMD EPYC).", "HSE06 single point (56 atoms): 23 s on one H200.", "ωB97M-V single point (56 atoms): 44 s on one H200."]}